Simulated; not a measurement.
{"formula": "Cu2InAlTe4", "space_group": "I-4", "property": "point defect", "of": {"defect": "N on Te's site"}, "method": {"name": "HSE06 supercell at one k-point, with the atoms held where r²SCAN+rVV10 left them after a search in PBEsol, and corrected for its size", "program": "VASP 6.6.1, with our DFT code for the band gap and the permittivities, and pydefect 0.10.1 for the correction", "known_error": "Only two deep acceptors' levels were checked, which were 0.06 and 0.13 eV deeper than measured."}, "notes": ["Charges from +1 to −1 were calculated, in a supercell of 48 atoms whose images lie 11.4 Å apart. There, at one mean-value k-point, away from Γ, VASP relaxed six defect structures with PBEsol, and then, with r²SCAN+rVV10, the best at each charge that the defect held. A relaxation stops, often at its first step in the second functional, once it is predicted to gain under 4 meV more in the first or 8 meV in the second, and that gain is counted. One that runs out of steps may have up to 50 meV left. The size correction (after Kumagai and Oba) uses a static permittivity of 11.6 to 11.9 by axis.", "Only the nearest neighbours are listed, so longer bonds may be left out.", "A shallow level's depth isn't the hybrid's own, since the model takes its mass and permittivity from the study in r²SCAN.", "The remaining notes are on the crystal's structure and ground state.", "r²SCAN+rVV10 puts Cu's and Ag's filled d levels too high, so such a compound's gap is typically 0.6 to 1.1 eV too narrow, and can close.", "With spin–orbit coupling a gap in r²SCAN+rVV10 is usually too narrow, so it needn't be nearer the real one than the gap without."], "caution": "Some of these results are doubtful; see the notes after them.", "values": {"host_band_gap_eV": 1.55, "stable_charges": [0, -1], "transition_levels": [{"charges": "0/-1", "above_valence_band_eV": 0.05, "below_conduction_band_eV": 1.5, "kind": "shallow acceptor"}]}, "structure": {"cell": {"a": 6.106, "c": 12.182}, "sites": [["Cu", "2a", 0, 0, 0], ["Cu", "2c", 0, 0.5, 0.25], ["In", "2b", 0, 0, 0.5], ["Al", "2d", 0, 0.5, 0.75], ["Te", "8g", 0.2286, 0.2372, 0.1303]], "relaxed_in": "r²SCAN+rVV10", "starting_structure": "a calculated one, made by putting other elements into a structure from the Materials Project or the Crystallography Open Database and relaxing it with the learned potential PET-OMat"}, "ground_state": {"method": "r²SCAN+rVV10", "program": "our DFT code", "energy_above_hull_meV_per_atom": 2, "magnetic_order": "none"}, "notes_on_the_results": {"notes": ["VASP then ran HSE06 on two of the defect's structures and on the perfect cell, with the atoms held. Those are the states that were stable in r²SCAN or might become so, and the hybrid hasn't tested any other charge. The valence-band top is the perfect cell's highest level, moved by r²SCAN's step from its k-point to the true top, and the gap of 1.5 eV is HSE06's by our DFT code. These values leave out spin–orbit coupling, which narrows the ground state's gap by 0.18 eV.", "As the Fermi level rises through the gap, the defect's charge goes from 0 to −1. (0/−1) is shallow: no deeper state of its hole was found, and a hydrogen-like model with a calculated band mass of 0.51 free-electron masses binds it by roughly 0.051 eV. No positive state was found to be stable in the gap.", "Counting from the valence-band top, the study from r²SCAN+rVV10's energies, in the same gap, has (0/−1) shallow, about 0.051 eV from the valence-band top by a hydrogen-like model.", "At a charge of −1, it has 1 Al at 1.84 Å, 2 Cu at 1.97 Å and 1 In at 2.17 Å, where Te had 2 Cu at 2.57 Å, 1 Al at 2.64 Å and 1 In at 2.80 Å, and lies 0.3 Å off the site, and 2 Cu atoms have moved 0.8 Å towards the defect's site.", "In HSE06 some of the charge is in a band at a charge of 0, so that state is left out.", "These further numbers aren't settled. A state at a charge of 0 isn't counted, since some of the charge is in a band. If it is counted, then by HSE06's own states, at 0 and −1, (0/−1) lies 0.02 eV above the valence-band top. The energy of so spread a hole depends on the cell. At its one k-point, the perfect crystal's highest filled level lies 0.12 eV below the valence-band top, and the hole gains up to 0.10 eV by exchange with itself."]}, "run_times": {"this_property": ["Our DFT code, r²SCAN single point, 2 runs (8 atoms): 8 s (4×4×4 k-mesh) and 15 s (200 k-points) on 4 vCPUs (AMD EPYC).", "Our DFT code, r²SCAN single point with band energies, 3 runs (8 atoms): from 12 s (4×4×4 k-mesh, bands at 23 k-points) to 22 s (4×4×4 k-mesh, bands at 62 k-points) on 4 vCPUs (AMD EPYC), summing to 46 s.", "Our DFT code, HSE06 single point with band energies (8 atoms, 75 k-points, bands at 2 k-points): 67 s on 16 vCPUs (AMD EPYC).", "Our DFT code, r²SCAN DFPT Γ-point phonons, permittivity and Born charges with their ground state (8 atoms, 5×5×5 k-mesh, 7×7×7 k-mesh for the density and further k-points of its own for the field's response): 89 s on 16 vCPUs (AMD EPYC).", "pydefect, finite-size charge corrections, 6 runs: 2 s each on 4 vCPUs, summing to 12 s.", "Its runs, timed or not, include those on the perfect crystal, and the semilocal search for the defect's structures."]}}